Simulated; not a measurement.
{"step": "Ru(acac)(CO)* → Ru(CO)* + acac*", "abbreviations": {"acac": "acetylacetonate, C5H7O2"}, "face": "RuAl(110)", "about": "Part of a network of reactions for the thermal atomic layer deposition of RuAl on itself. The slab was cut from the crystal at rev-vdW-DF2's lattice (a = 2.993 Å), and is 6.3 Å thick, with its lowest 50% of atoms held and Al and Ru outermost. In rev-vdW-DF2 its surface energy is 42% above that of the lowest face that was tried, (100), at chemical potentials midway between those of the film's equilibria with its two neighbouring solids. In rev-vdW-DF2's tests of this slab with Cl, CO and an adatom, a finer k-mesh than the energies' moved an energy of adsorption by up to 0.007 eV (0.4%), a wider cell (where the site was the same) by 0.01 eV (0.6%), and more held layers by 0.05 eV (2.7%), where the percentages are of those energies' mean size. The clean slab has no moment in rev-vdW-DF2, but r²SCAN+rVV10 has a magnetic state that is 1 meV an atom lower, which isn't used.", "method": "Plane-wave PAW DFT in our DFT code. rev-vdW-DF2 made the structures and vibrations, from starts that learned potentials proposed, and r²SCAN+rVV10, optB88-vdW and RPBE are single points on those structures. optB88-vdW is close kin to rev-vdW-DF2, so their agreement shows little, and RPBE has no dispersion, so it binds large fragments too weakly. A star marks what is adsorbed. Each fragment is alone in its cell on a clean face, where a film that grows is crowded and rough. Energies are electronic, with no zero-point energy unless they say so. The slab is Al56Ru56, with its lowest 56 atoms held, in a cell of 1.77 nm² by 25 Å, with a dipole correction. Its k-mesh is 2×2 shifted for structures and 3×3 shifted for energies, which are extrapolated from a Gaussian smearing of 0.2 eV. Each energy had a search for lower electronic states. rev-vdW-DF2's also tested for a magnet, and the other methods have spin only where it found one. Wavenumbers are with the slab held still, so by the reduced mass the stretch of a bond to one of its atoms is too low, by up to about half where that atom is much the lighter. Reactants and products are each at their lowest found, and apart, from runs that aren't among those timed here. Atoms count as bonded within 1.22 times the sum of their covalent radii plus 0.1 Å, and hollows of different stacking aren't told apart.", "search": "The learned potential PET-MAD began 32 scans, and refined the lowest, which it also tried at 24 other places. Another learned potential climbed from 32 copies of the lowest tops. DFT tried 3 of the lowest paths, and a lower one may exist. Moves between sites and conformers are taken to be faster than the step. One calculator jumped between all these structures, which is the likely cause of any warning on its trajectory's energy.", "known_errors": ["Against 15 barriers of small molecules on Ru, Rh, Ir and NiAl, derived from measurements (three are those of functionals that match molecular beams, one of them RPBE), the mean absolute error was 0.41 eV (46% of the mean size) in rev-vdW-DF2, 0.50 (55%) in r²SCAN+rVV10, 0.35 (39%) in optB88-vdW and 0.16 (18%) in RPBE. On average rev-vdW-DF2 put the 7 from the gas 0.56 eV (77%) too low, the 5 splittings on the surface 0.29 eV (31%) too low and the 3 recombinations 0.28 eV (22%) too high. In rev-vdW-DF2, 29 differences between them of over 0.2 eV (0.87 on average) were 58% off, and 86% had the right sign. So rev-vdW-DF2 missed our pass mark (0.2 eV and 25%, with differences under 50% off and 85% right in sign). RPBE met it. Trends between faces are barely tested. No measured case had a halogen, a precursor or a large ligand, or was on Mo or a silicide.", "In all 26 whole reactions that were checked against tabulated enthalpies (of metal halides, carbonyls and RuO₄), all four methods put the way from the gaseous precursor to the film too far uphill, by a mean 1.6 to 1.9 eV a molecule (47% to 57% of the mean size). Their spread doesn't show this error, and how it's shared among the steps is unknown.", "A random 162 steps were searched again on PET-MAD alone, about three times as hard and from another seed. In rev-vdW-DF2 its top was over 0.1 eV lower (about 14% of a typical barrier) in 24, and that much higher in 11. Only 10 of the lower ones were converged saddles that lead to the products, and those were at most 0.5 eV lower.", "As a test of the program alone, VASP made r²SCAN+rVV10 single points on the same structures for 1099 steps of smaller fragments without spin. Its barriers differed from our DFT code's by a mean 0.004 eV (0.6% of their mean size), and by at most 0.03."], "outcome": "The top is a saddle that was converged on DFT's forces, with a negative curvature along its mode. DFT relaxations from its two sides gave the structures before and after it. Those could stop at 0.05 eV/Å, so either may be a shelf and no true minimum.", "top_above_the_reactants_eV": {"rev-vdW-DF2": 0.76, "r²SCAN+rVV10": 0.87, "optB88-vdW": 0.74, "RPBE": 0.71, "range": "0.16 eV, 21% of their mean size (0.13 eV without RPBE)"}, "reaction_energy_eV": {"rev-vdW-DF2": 0.42, "r²SCAN+rVV10": 0.42, "optB88-vdW": 0.42, "RPBE": 0.4, "range": "0.02 eV, 5% of their mean size (0.00 eV without RPBE)", "signs": "agree"}, "rates": {"about": "By transition-state theory, at kT/h over the highest in free energy of the top and the two sides, with no tunnelling, diffusion or count of equivalent paths. Where two fragments meet, a constant is per site, and is to be multiplied by both coverages. The adsorbate's atoms vibrate harmonically on a rigid slab, with imaginary modes and those under 50 cm⁻¹ raised to that, which understates the entropy of what is loosely bound.", "°C": [200, 300, 400], "forward": {"rev-vdW-DF2_zero_point_change_to_the_top_eV": -0.01, "rev-vdW-DF2_prefactor_over_the_top_at_300_°C_per_s": "1.8e+13", "log10_rate_constant_per_s": {"rev-vdW-DF2": [5.3, 6.7, 7.7], "r²SCAN+rVV10": [4.1, 5.7, 6.9], "optB88-vdW": [5.4, 6.8, 7.8], "RPBE": [5.8, 7.1, 8.1], "range": [1.7, 1.4, 1.2], "range_without_RPBE": [1.3, 1.1, 0.9]}}, "backward": {"rev-vdW-DF2_zero_point_change_to_the_top_eV": -0.01, "rev-vdW-DF2_prefactor_over_the_top_at_300_°C_per_s": "1.7e+13", "log10_rate_constant_per_s": {"rev-vdW-DF2": [9.6, 10.3, 10.7], "r²SCAN+rVV10": [8.5, 9.3, 9.9], "optB88-vdW": [9.8, 10.4, 10.8], "RPBE": [10.0, 10.6, 11.0], "range": [1.5, 1.3, 1.1], "range_without_RPBE": [1.3, 1.1, 0.9]}}}, "in_rev-vdW-DF2": {"apart": {"Ru(acac)(CO)*": "Ru to 2 Al and 2 Ru; C to 1 Ru (×3); O to 1 Ru; O to 1 Al and 1 Ru", "Ru(CO)*": "Ru to 2 Al and 2 Ru; C to 1 Al and 2 Ru; O to 1 Ru", "acac*": "C to 1 Ru (×3); O to 1 Al; O to 1 Al and 1 Ru"}, "along_the_path": {"before": {"eV_against_the_top_on_the_structures_mesh": -0.28, "parting_Ru1–O15_Å": 2.13, "bonded": "Ru to 2 Al and 2 Ru; C to 1 Ru (×4); O to 1 Al and 1 Ru; O to 1 Al"}, "top": {"eV_against_the_top_on_the_structures_mesh": 0.0, "parting_Ru1–O15_Å": 2.82, "bonded": "Ru to 2 Al and 2 Ru; C to 1 Ru (×4); O to 1 Al and 1 Ru (×2)"}, "after": {"eV_against_the_top_on_the_structures_mesh": -0.44, "parting_Ru1–O15_Å": 3.69, "bonded": "Ru to 1 Al and 2 Ru; C to 1 Ru (×4); O to 1 Al and 1 Ru; O to 2 Al and 1 Ru"}}, "at_the_top": {"bonds_to_the_slab_Å": {"Ru1–Ru(s)": [2.33, 2.64], "Ru1–Al(s)": [2.52, 3.03], "C6–Ru(s)": [2.15], "O7–Al(s)": [1.95], "O7–Ru(s)": [2.19], "C8–Ru(s)": [2.26], "C10–Ru(s)": [2.11], "O15–Al(s)": [2.01], "O15–Ru(s)": [2.31], "C16–Ru(s)": [1.97]}, "own_bonds_Å": {"C2–C6": 1.51, "C6–O7": 1.36, "C6–C8": 1.48, "C8–C10": 1.44, "C10–C11": 1.5, "C10–O15": 1.38, "Ru1–C16": 2.0, "C16–O17": 1.2}, "bader_charge_e": -2.07, "bader_charges_e": {"Ru1": -0.12, "C2": 0.03, "C6": 0.47, "O7": -1.22, "C8": -0.14, "C10": 0.43, "C11": 0.03, "O15": -1.24, "C16": 0.64, "O17": -1.1}, "work_function_eV": {"clean": 4.91, "with_it": 4.51}, "d_band_centre_of_the_bonded_atoms_when_clean_eV": -0.83, "largest_move_of_a_slab_atom_Å": 0.18, "wavenumbers_cm-1": "31 51 88 109 116 129 170 176 197 203 225 234 248 289 292 334 370 372 385 408 453 456 500 553 618 807 819 900 927 986 989 1002 1103 1173 1219 1249 1346 1349 1382 1404 1418 1419 1422 1722 2802 2910 2936 2996 3017 3022 3035", "structure_Å": "Ru1 0.00 0.00 1.85; C2 -4.20 2.46 3.18; H3 -4.87 1.62 2.97; H4 -3.68 2.28 4.13; H5 -4.79 3.38 3.28; C6 -3.18 2.60 2.07; O7 -2.64 1.41 1.66; C8 -2.31 3.80 2.09; H9 -2.80 4.65 2.57; C10 -0.88 3.89 2.10; C11 -0.11 4.89 2.90; H12 0.81 5.22 2.36; H13 -0.72 5.78 3.11; H14 0.22 4.45 3.85; O15 -0.17 2.80 1.62; C16 -1.09 -1.68 1.98; O17 -1.32 -2.19 3.03; Al(s) -1.40 1.25 0.16; Al(s) 1.15 -2.19 0.09; Ru(s) 1.22 0.41 -0.09; Ru(s) -1.33 -1.40 0.04; Ru(s) -3.86 2.26 0.05; Ru(s) -1.38 4.00 0.05; Al(s) 1.14 3.04 0.11"}}, "notes": ["Whatever has over nine atoms other than H is in a wider cell than the rest. Each energy is taken against its own cell's clean slab."], "doubts": ["Some of these results are doubtful; see the notes after them."], "notes_on_the_results": {"doubts": ["On a rigid slab the saddle has no imaginary mode, so its lowest one is left out of the rates."]}, "run_times": ["a search for a fragment's poses with the learned potential PET-MAD (129 atoms): 1,207 s on 16 vCPUs (Intel Xeon).", "a search for a step's saddles with the learned potential PET-MAD (129 atoms): 1,737 s on 16 vCPUs (AMD EPYC).", "rev-vdW-DF2 search for a saddle and its ends in our DFT code, with the learned potential PET-MAD choosing the steps, 2 runs (129 atoms): 1,571 to 4,137 s each on 16 vCPUs (Intel Xeon).", "rev-vdW-DF2 relaxation of a slab in our DFT code (112 atoms): 59 s on 16 vCPUs (Intel Xeon).", "rev-vdW-DF2 single point on a slab in our DFT code, with a search for lower electronic states, 3 runs (112 to 129 atoms): 43 to 1,091 s each on 16 vCPUs (AMD EPYC, Intel Xeon).", "r²SCAN+rVV10 single point on a slab in our DFT code, with a search for lower electronic states, 2 runs (112 to 129 atoms): 177 to 621 s each on 16 vCPUs (AMD EPYC, Intel Xeon).", "optB88-vdW single point on a slab in our DFT code, with a search for lower electronic states, 2 runs (112 to 129 atoms): 72 to 302 s each on 16 vCPUs (AMD EPYC, Intel Xeon).", "RPBE single point on a slab in our DFT code, with a search for lower electronic states, 2 runs (112 to 129 atoms): 69 to 172 s each on 16 vCPUs (AMD EPYC, Intel Xeon).", "searches for saddles and their ends with a learned potential, and not DFT (129 atoms): 28 s on one shared H100.", "rev-vdW-DF2 force constants of an adsorbate by finite differences in our DFT code, 3 runs (129 atoms): 688 to 3,306 s each on 16 vCPUs (AMD EPYC, Intel Xeon)."]}